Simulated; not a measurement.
{"material": "amorphous SiO₂/largely crystalline HfO₂ with an oxide layer of 50% W and 50% Zr", "family": "dipole layers between amorphous silica and largely crystalline hafnia", "design": {"dopant": "W", "codopant": "Zr", "share": 50}, "added_cations_1e14_per_cm2": {"W": 3.63, "Zr": 3.63}, "method": "Learned potentials made this structure. NEP89 quenched the two films, and PET-MAD relaxed them, and then, with every mass set to 25 u, melted the middle of the stack at 5000 K, held it at 3200 K for 4.5 ps, cooled it to 1400 K in 9 ps and then to 100 K, and relaxed it. r²SCAN at 500 eV (PAW, Γ point, dipole correction) then relaxed it for up to 12 steps, towards 0.12 eV/Å. Atoms tagged 0 stayed where the potentials put them, and those tagged 2 moved as one body. The undoped stacks' and crystalline oxides' values were calculated beforehand in the DFT code, with the same PAW files. A threshold shift is the vacuum step of a blank, which is the same stack with a layer of HfO₂, less this stack's.", "check_against_measurements": "This method missed its check: for six elements, differences between mean shifts were 0.32 V off, where 0.25 was allowed and predicting no change gives 0.44. That supports a large change's direction, and not its size. The other quantities are unchecked. No measured shift was compared for W. No measured shift was compared for Zr.", "limits": "There is no silicon channel, gate metal or fixed charge, and the layer was put at the interface by hand. The potentials have no explicit long-range electrostatics. PET-MAD's energies favour large dipoles more than r²SCAN's do, so it probably exaggerates differences between layers. The slab's free faces can set its gap. The melt's height is fixed by an assumed volume for each oxide, which the added thickness mostly repeats.", "note": "This is one small glass. Its step scatters from glass to glass by 0.6 to 1.2 V, depending on the layer, so only the mean of many is a prediction. A state's shares are as the DFT code divides it among the atoms, and another division would give other shares.", "zero_of_the_shifts": "The blank only adds HfO₂ to HfO₂, which should shift nothing, yet its vacuum step lies 0.26 ± 0.05 V from that of the stack with no layer, for an unknown cause. So the zero of these shifts is unsure by about that much, and those from the blank were mostly more negative than the measured ones. This layer's mean shift is negative from the blank and positive from the stack with no layer, so the calculation doesn't show which way it moves a threshold.", "threshold_shift_of_all_cells_V": {"mean": -0.053, "standard_error": 0.065, "cells": 128, "mean_from_the_stack_with_no_layer": 0.211}, "r2SCAN": {"vacuum_step_hafnia_less_silica_eV": -1.688, "slab_gap_eV": 2.317, "highest_filled_state_shares": {"Si": 0.02, "O": 0.94, "Hf": 0.0, "Zr": 0.04, "W": 0.0}, "lowest_empty_state_shares": {"Si": 0.01, "O": 0.4, "Hf": 0.03, "Zr": 0.01, "W": 0.56}, "threshold_shift_V": -0.617, "largest_force_left_eV_per_angstrom": 0.09, "dopants": {"W": {"effective_coordination_number": 4.62, "oxygen_bond_angstrom": 1.84, "share_of_its_oxygens_on_Si": 0.26, "share_of_its_oxygens_on_Hf": 0.47}, "Zr": {"effective_coordination_number": 4.81, "oxygen_bond_angstrom": 2.049, "share_of_its_oxygens_on_Si": 0.47, "share_of_its_oxygens_on_Hf": 0.32}}, "Si_O_Si_bridges": 40, "oxygens_on_one_Si": 16, "O_O_bonds": 0}, "structure_from_the_learned_potentials": {"cell_angstrom": [10.5, 10.5, 30.0], "elements": "Si O Si Si Si O O Si O O Si O O O O O Si O Si O O O O Si O Si Si O O O O Si O O O Si Si Si O O O Si Si Si Si O Si O O O O O O Si O O Si O O O O O O O O O Si O O Si O O Hf Hf O O O O Hf O Hf O O O O O O O Hf O O O O Hf Hf O O O Hf Hf O O Hf Hf O O O Hf O O O O O O O Hf Hf O Hf O O O O O O O O Hf O Hf O Hf Hf O O Hf O Hf O Hf O Hf Hf O O O O O O O Zr W W O W O O O O O O W O Zr Zr O O O O O Zr O", "tags": "0001010000011000011101010110001101000011101101101010110000110100111010112122212111221112112122221221222122112211222122111122111212112112212211111111111111111111111111111111", "positions_angstrom": [[4.517, 4.554, 6.203], [3.075, 4.313, 6.896], [4.161, 9.939, 6.22], [8.79, 9.447, 10.218], [8.043, 7.101, 6.286], [4.296, 0.793, 10.226], [4.951, 3.144, 5.547], [3.866, 0.668, 8.701], [1.1, 3.578, 8.563], [8.564, 9.489, 8.652], [5.426, 1.963, 6.564], [4.978, 3.695, 12.966], [3.438, 3.621, 10.689], [9.339, 2.092, 8.291], [1.422, 2.11, 6.456], [8.844, 5.83, 5.689], [1.598, 0.598, 7.037], [9.44, 5.903, 13.836], [2.464, 9.111, 13.608], [5.258, 0.922, 12.931], [9.036, 8.365, 6.348], [1.709, 1.65, 15.874], [6.899, 2.22, 7.129], [9.618, 5.909, 12.234], [2.257, 0.732, 8.515], [6.95, 6.938, 11.026], [5.865, 0.234, 14.233], [7.51, 6.721, 7.784], [4.508, 1.939, 7.918], [8.569, 0.456, 6.395], [3.677, 4.639, 15.156], [3.599, 4.107, 13.632], [5.689, 4.797, 7.31], [0.499, 1.283, 13.637], [2.621, 10.382, 6.001], [6.006, 6.187, 8.082], [9.541, 4.578, 6.405], [8.461, 1.982, 6.91], [5.943, 7.117, 12.31], [6.06, 6.324, 9.749], [10.306, 7.457, 12.297], [9.264, 9.726, 7.184], [1.966, 1.49, 14.296], [4.361, 5.876, 15.909], [1.624, 3.633, 7.01], [2.81, 0.13, 14.021], [0.881, 8.149, 11.23], [5.227, 0.574, 5.749], [7.681, 8.393, 10.788], [0.638, 4.596, 6.146], [1.732, 9.143, 12.176], [5.017, 7.252, 7.362], [2.645, 2.772, 13.624], [5.328, 7.762, 13.681], [9.304, 4.631, 8.039], [4.519, 5.859, 5.212], [5.155, 7.275, 5.735], [0.322, 10.137, 7.229], [0.222, 4.953, 11.575], [3.767, 8.18, 13.508], [6.736, 7.377, 5.351], [2.825, 5.31, 12.848], [4.384, 8.617, 5.314], [4.37, 9.854, 7.86], [1.783, 7.031, 10.516], [9.493, 3.102, 10.426], [8.394, 2.046, 11.059], [8.979, 3.137, 5.888], [3.17, 6.991, 16.313], [10.008, 3.449, 8.924], [8.603, 0.447, 10.794], [8.198, 5.941, 11.417], [3.748, 2.919, 23.268], [1.676, 6.567, 20.608], [8.991, 1.508, 22.782], [3.75, 1.547, 24.742], [2.001, 4.037, 22.965], [2.057, 7.836, 18.683], [0.249, 2.922, 23.263], [8.528, 7.533, 15.862], [5.434, 1.371, 20.666], [4.793, 5.293, 17.333], [5.497, 1.508, 22.782], [3.746, 6.806, 24.713], [0.439, 6.896, 16.347], [0.321, 7.957, 21.14], [10.236, 6.183, 19.196], [2.003, 9.293, 22.954], [5.658, 6.936, 20.557], [10.309, 4.188, 17.311], [7.249, 4.367, 24.786], [2.326, 5.177, 19.201], [3.745, 4.364, 24.788], [0.252, 8.177, 23.234], [5.497, 5.515, 24.352], [8.997, 4.034, 22.971], [9.399, 9.695, 13.966], [3.754, 9.603, 24.772], [9.001, 0.252, 24.36], [9.927, 7.695, 14.558], [5.496, 4.035, 22.976], [0.251, 4.367, 24.78], [7.251, 8.173, 23.238], [3.937, 4.047, 18.654], [0.248, 6.807, 24.706], [5.494, 6.762, 22.76], [3.739, 2.67, 21.054], [8.948, 7.454, 20.518], [5.506, 9.291, 22.957], [2.001, 6.766, 22.756], [9.267, 9.802, 20.114], [7.165, 2.731, 21.172], [7.246, 1.549, 24.743], [0.253, 9.604, 24.772], [0.25, 1.548, 24.733], [8.819, 1.509, 20.515], [3.753, 8.174, 23.235], [7.246, 6.807, 24.714], [7.111, 4.147, 19.434], [8.993, 3.381, 19.61], [0.622, 4.994, 21.172], [9.647, 1.154, 18.536], [8.993, 6.763, 22.756], [7.255, 9.604, 24.777], [7.557, 5.895, 20.308], [5.197, 5.075, 19.937], [8.521, 7.998, 18.573], [2.0, 5.515, 24.344], [7.396, 2.549, 17.438], [7.246, 2.92, 23.269], [0.327, 2.284, 20.974], [9.161, 6.468, 17.415], [8.998, 5.514, 24.346], [3.581, 7.67, 21.02], [7.179, 8.197, 21.178], [5.504, 0.252, 24.361], [2.004, 1.51, 22.78], [0.448, 4.05, 19.476], [9.001, 9.292, 22.954], [2.004, 0.253, 24.358], [7.069, 0.662, 19.743], [2.183, 1.42, 20.701], [3.593, 9.196, 19.524], [4.097, 2.505, 17.226], [5.251, 0.546, 15.715], [5.197, 8.13, 19.077], [2.054, 2.662, 18.937], [1.434, 8.484, 14.754], [1.969, 0.069, 19.243], [3.854, 0.017, 21.059], [2.172, 5.062, 11.053], [9.155, 9.924, 18.24], [8.832, 3.337, 16.613], [8.765, 2.09, 12.674], [9.191, 0.972, 14.069], [5.565, 2.749, 19.137], [7.878, 4.954, 17.676], [8.316, 4.089, 15.198], [2.749, 9.626, 16.862], [10.352, 9.012, 10.342], [6.879, 2.501, 10.818], [1.844, 8.077, 16.872], [7.683, 10.265, 17.261], [5.976, 1.102, 17.48], [2.656, 1.199, 17.515], [5.37, 6.687, 14.927], [7.393, 0.826, 14.435], [0.062, 9.298, 17.287], [6.106, 9.124, 14.061], [9.468, 1.75, 15.747], [4.97, 2.309, 11.445], [4.524, 0.358, 18.652]]}, "structure_after_r2SCAN": {"cell_angstrom": [10.5, 10.5, 30.0], "elements": "Si O Si Si Si O O Si O O Si O O O O O Si O Si O O O O Si O Si Si O O O O Si O O O Si Si Si O O O Si Si Si Si O Si O O O O O O Si O O Si O O O O O O O O O Si O O Si O O Hf Hf O O O O Hf O Hf O O O O O O O Hf O O O O Hf Hf O O O Hf Hf O O Hf Hf O O O Hf O O O O O O O Hf Hf O Hf O O O O O O O O Hf O Hf O Hf Hf O O Hf O Hf O Hf O Hf Hf O O O O O O O Zr W W O W O O O O O O W O Zr Zr O O O O O Zr O", "tags": "0001010000011000011101010110001101000011101101101010110000110100111010112122212111221112112122221221222122112211222122111122111212112112212211111111111111111111111111111111", "positions_angstrom": [[4.517, 4.554, 6.203], [3.075, 4.313, 6.896], [4.161, 9.939, 6.22], [8.927, 9.364, 10.186], [8.043, 7.101, 6.286], [4.307, 0.743, 10.225], [4.951, 3.144, 5.547], [3.866, 0.668, 8.701], [1.1, 3.578, 8.563], [8.564, 9.489, 8.652], [5.426, 1.963, 6.564], [5.074, 3.702, 12.814], [3.658, 3.596, 10.474], [9.339, 2.092, 8.291], [1.422, 2.11, 6.456], [8.844, 5.83, 5.689], [1.598, 0.598, 7.037], [9.792, 5.69, 13.594], [2.625, 8.994, 13.432], [5.451, 0.898, 12.87], [9.036, 8.365, 6.348], [1.898, 1.539, 15.672], [6.899, 2.22, 7.129], [9.818, 5.797, 11.986], [2.257, 0.732, 8.515], [7.093, 6.846, 10.957], [6.024, 0.127, 14.134], [7.51, 6.721, 7.784], [4.508, 1.939, 7.918], [8.569, 0.456, 6.395], [3.692, 4.592, 14.958], [3.652, 4.043, 13.435], [5.689, 4.797, 7.31], [0.659, 1.132, 13.44], [2.621, 10.382, 6.001], [6.006, 6.187, 8.082], [9.541, 4.578, 6.405], [8.461, 1.982, 6.91], [6.119, 6.988, 12.248], [6.106, 6.282, 9.736], [10.471, 7.355, 12.077], [9.264, 9.726, 7.184], [2.128, 1.358, 14.09], [4.477, 5.75, 15.741], [1.624, 3.633, 7.01], [2.996, 0.005, 13.844], [1.05, 8.078, 11.032], [5.227, 0.574, 5.749], [7.846, 8.294, 10.769], [0.638, 4.596, 6.146], [1.874, 9.056, 12.015], [5.017, 7.252, 7.362], [2.805, 2.634, 13.397], [5.455, 7.641, 13.567], [9.304, 4.631, 8.039], [4.519, 5.859, 5.212], [5.155, 7.275, 5.735], [0.322, 10.137, 7.229], [0.372, 4.935, 11.141], [3.895, 8.021, 13.332], [6.736, 7.377, 5.351], [2.816, 5.178, 12.616], [4.384, 8.617, 5.314], [4.37, 9.854, 7.86], [2.001, 7.023, 10.289], [9.566, 3.016, 10.427], [8.506, 1.933, 11.044], [8.979, 3.137, 5.888], [3.337, 6.896, 16.179], [10.008, 3.449, 8.924], [8.794, 0.328, 10.867], [8.34, 5.828, 11.281], [3.91, 2.793, 23.073], [1.827, 6.44, 20.412], [9.153, 1.382, 22.588], [3.912, 1.421, 24.548], [2.163, 3.911, 22.771], [2.187, 7.74, 18.507], [0.411, 2.796, 23.069], [8.706, 7.288, 15.622], [5.583, 1.27, 20.468], [4.938, 5.142, 17.14], [5.659, 1.382, 22.587], [3.908, 6.681, 24.518], [0.621, 6.77, 16.185], [0.487, 7.848, 20.95], [10.398, 6.071, 19.032], [2.165, 9.168, 22.759], [5.809, 6.844, 20.36], [10.455, 4.126, 17.11], [7.411, 4.242, 24.592], [2.47, 5.07, 18.996], [3.907, 4.239, 24.594], [0.414, 8.051, 23.04], [5.659, 5.389, 24.157], [9.159, 3.908, 22.777], [9.604, 9.527, 13.848], [3.916, 9.477, 24.578], [9.164, 0.126, 24.165], [10.136, 7.51, 14.36], [5.658, 3.909, 22.781], [0.413, 4.241, 24.586], [7.413, 8.048, 23.044], [4.092, 3.928, 18.488], [0.41, 6.681, 24.511], [5.656, 6.636, 22.565], [3.905, 2.561, 20.842], [9.112, 7.4, 20.313], [5.668, 9.166, 22.762], [2.163, 6.641, 22.561], [9.41, 9.707, 19.911], [7.332, 2.602, 20.979], [7.408, 1.423, 24.549], [0.415, 9.479, 24.578], [0.413, 1.422, 24.538], [8.985, 1.377, 20.314], [3.915, 8.049, 23.041], [7.408, 6.681, 24.52], [7.279, 4.061, 19.278], [9.145, 3.239, 19.378], [0.792, 4.852, 20.976], [9.821, 1.034, 18.337], [9.155, 6.637, 22.562], [7.417, 9.478, 24.583], [7.716, 5.827, 20.087], [5.354, 4.982, 19.758], [8.733, 7.903, 18.35], [2.162, 5.389, 24.15], [7.547, 2.409, 17.146], [7.408, 2.795, 23.074], [0.469, 2.15, 20.782], [9.342, 6.322, 17.228], [9.16, 5.389, 24.152], [3.74, 7.569, 20.829], [7.334, 8.102, 20.986], [5.666, 0.127, 24.166], [2.166, 1.385, 22.586], [0.604, 3.937, 19.271], [9.163, 9.166, 22.76], [2.166, 0.127, 24.163], [7.21, 0.572, 19.496], [2.333, 1.304, 20.504], [3.739, 9.091, 19.341], [4.25, 2.42, 17.055], [5.401, 0.425, 15.611], [5.351, 8.046, 18.885], [2.21, 2.551, 18.758], [1.613, 8.37, 14.594], [2.117, -0.043, 19.056], [4.004, -0.094, 20.882], [2.355, 5.015, 10.741], [9.343, 9.811, 18.011], [8.98, 3.253, 16.406], [8.862, 2.038, 12.66], [9.366, 0.814, 13.94], [5.755, 2.659, 18.937], [8.032, 4.819, 17.5], [8.465, 4.018, 14.999], [2.94, 9.523, 16.696], [10.496, 8.931, 10.158], [6.997, 2.339, 10.718], [2.008, 7.987, 16.692], [7.88, 10.137, 17.037], [6.176, 0.967, 17.354], [2.844, 1.098, 17.317], [5.508, 6.56, 14.796], [7.584, 0.617, 14.346], [0.253, 9.202, 17.037], [6.193, 9.018, 13.94], [9.667, 1.652, 15.567], [5.096, 2.252, 11.362], [4.66, 0.284, 18.502]]}, "run_times": ["melt and quench of 2 cells with the learned potential PET-MAD, 64 runs (172 atoms): 2,809 to 6,011 s each on 4 vCPUs (AMD EPYC, Intel Xeon).", "r²SCAN relaxation, 128 runs (172 atoms): 131 to 934 s each on 16 vCPUs (AMD EPYC, Intel Xeon).", "HSE06 single point, 4 runs (172 atoms): 763 to 1,164 s each on 16 vCPUs (Intel Xeon)."]}